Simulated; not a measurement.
{"material": "amorphous Lu₂O₃ on GaAs", "family": "amorphous insulators on silicon, germanium and other cubic channels", "design": {"channel": "GaAs", "host": "Lu", "guest": null, "share": 0.5, "nitrogen": 0}, "what": "one periodic stack of amorphous Lu₂O₃ and GaAs(001), with two interfaces", "formula": "Ga48Lu50As40O87", "method": "A stack is periodic, with two abrupt interfaces on GaAs(001), and has no native oxide, interlayer, hydrogen or fixed charge. Both of the channel's faces end in Ga. The insulator has just enough extra anions to take the electrons of the faces' cut bonds. The insulator was melted and quenched between the faces by the learned potential PET-MAD, with every mass set to 25 u, under restraints that keep the channel whole, its back bonds free of anions, the anions apart and the film unpolarised. Then r²SCAN relaxed it for up to about eight steps at one k-point, with the channel's inner planes held, and lined up the two sides by the potentials at their atoms. The insulator's edges are medians over 6 cells of the glass alone, which PET-MAD quenched and r²SCAN relaxed. They are from PBE0 with 1/ε∞ of exact exchange, in one snapshot of PET-MAD's zero-point and 300 K vibrations. The channel's edges are HSE06's at r²SCAN's lattice, with the valence edge raised as spin–orbit coupling raises r²SCAN's. The code is our DFT code, but for the channel's lattice and spin–orbit shift and the glass's ε∞, which are VASP's.", "check_against_measurements": {"summary": "This method failed its check, against internal photoemission from one group on 12 channels and photoemission from seven groups on silicon. Between channels, a change in the insulator's conduction edge over the channel's valence edge was 0.68 eV off (root mean square), where 0.5 was allowed and predicting no change gives 0.70. A change of insulator was 0.69 eV off for electrons, against 0.64, and 0.87 for holes, against 0.92. Without silica, both were about twice as far off as predicting no change. Against internal photoemission, the conduction edges of insulators other than silica lay 0.5 eV too low on silicon, on average, and 0.5 eV too high on germanium. Barriers for holes were 0.7 eV too high on average, and Al₂O₃'s and HfO₂'s on silicon 0.9 to 2.3 eV too high. Nine of the alloy channels weren't compared, SiGe among them. The channel's gap, which the barrier for electrons subtracts, is unchecked, as are the density, the permittivity and the bonds.", "properties": {}}, "caveats": ["The potential feels no long-range field, and it sets where the ions near the interface end up, and so the interface's dipole. Melting eight pairs again in r²SCAN moved their mean barriers by up to 0.7 eV, and the standard errors leave that out.", "A stack has a gap if r²SCAN gives it over 0.3 eV at its one k-point. The others are averaged in, and the mean is unsound if they are the majority.", "By our own rule, a cell is partly crystallised if its cations' strongest Bragg peak is over half a perfect crystal's. Glassy ones have 0.15 to 0.4 of it, and some lie between.", "The hybrid's gaps of these glasses can miss those of real films by about 2 eV either way. Silica's is 9.9 eV against a measured 8.9 (Afanas'ev and Stesmans, 2000)."], "this_stack": {"electron_barrier_ev": 1.988, "hole_barrier_ev": 2.275, "r2scan_gap_at_one_k_point_ev": 1.751}, "mean_of_all_stacks": {"electron_barrier_ev": 1.903, "hole_barrier_ev": 2.36, "percent_with_a_gap": 100.0}, "partly_crystallised": false, "strongest_bragg_peak_of_the_cations": 0.399, "mean_atom_of_the_channel_faces": {"bonds_to_insulator_anions": 1.938, "bonds_to_insulator_cations": 0.0, "bonds_along_the_face": 0.0, "share_with_under_four_bonds": 0.062}, "largest_force_left_ev_angstrom": 0.035, "quench_ps": 13.8, "structure_from_learned_potential": {"lattice_angstrom": [[11.336, 0.0, 0.0], [0.0, 11.336, 0.0], [0.0, 0.0, 30.638]], "sites_fractional": [["Ga", 0.0187, 0.0426, 0.4667], ["Ga", 0.2259, 0.2462, 0.4631], ["Ga", 0.9995, 0.4701, 0.4691], ["Ga", 0.2764, 0.7867, 0.4613], ["Ga", 0.4545, 0.0226, 0.4706], ["Ga", 0.7671, 0.2889, 0.458], ["Ga", 0.5342, 0.5453, 0.4583], ["Ga", 0.7558, 0.7479, 0.4531], ["As", 0.121, 0.3759, 0.4141], ["As", 0.3656, 0.137, 0.4149], ["As", 0.1244, 0.891, 0.4203], ["As", 0.3766, 0.6367, 0.416], ["As", 0.6243, 0.3905, 0.4134], ["As", 0.8764, 0.137, 0.4175], ["As", 0.6219, 0.8943, 0.4207], ["As", 0.8955, 0.6216, 0.4184], ["Ga", 0.9992, 0.251, 0.3683], ["Ga", 0.249, 0.0013, 0.3695], ["Ga", 0.0073, 0.756, 0.3714], ["Ga", 0.2518, 0.5035, 0.3702], ["Ga", 0.5022, 0.2538, 0.3693], ["Ga", 0.7521, 0.0048, 0.3716], ["Ga", 0.5076, 0.7606, 0.3705], ["Ga", 0.7599, 0.5091, 0.3692], ["As", 0.125, 0.125, 0.3238], ["As", 0.375, 0.375, 0.3238], ["As", 0.125, 0.625, 0.3238], ["As", 0.375, 0.875, 0.3238], ["As", 0.625, 0.125, 0.3238], ["As", 0.875, 0.375, 0.3238], ["As", 0.625, 0.625, 0.3238], ["As", 0.875, 0.875, 0.3238], ["Ga", 0.0, 0.0, 0.2775], ["Ga", 0.25, 0.25, 0.2775], ["Ga", 0.0, 0.5, 0.2775], ["Ga", 0.25, 0.75, 0.2775], ["Ga", 0.5, 0.0, 0.2775], ["Ga", 0.75, 0.25, 0.2775], ["Ga", 0.5, 0.5, 0.2775], ["Ga", 0.75, 0.75, 0.2775], ["As", 0.125, 0.375, 0.2313], ["As", 0.375, 0.125, 0.2313], ["As", 0.125, 0.875, 0.2313], ["As", 0.375, 0.625, 0.2313], ["As", 0.625, 0.375, 0.2313], ["As", 0.875, 0.125, 0.2313], ["As", 0.625, 0.875, 0.2313], ["As", 0.875, 0.625, 0.2313], ["Ga", 0.0, 0.25, 0.185], ["Ga", 0.25, 0.0, 0.185], ["Ga", 0.0, 0.75, 0.185], ["Ga", 0.25, 0.5, 0.185], ["Ga", 0.5, 0.25, 0.185], ["Ga", 0.75, 0.0, 0.185], ["Ga", 0.5, 0.75, 0.185], ["Ga", 0.75, 0.5, 0.185], ["As", 0.125, 0.125, 0.1388], ["As", 0.375, 0.375, 0.1388], ["As", 0.125, 0.625, 0.1388], ["As", 0.375, 0.875, 0.1388], ["As", 0.625, 0.125, 0.1388], ["As", 0.875, 0.375, 0.1388], ["As", 0.625, 0.625, 0.1388], ["As", 0.875, 0.875, 0.1388], ["Ga", 0.0063, 0.9925, 0.0919], ["Ga", 0.2534, 0.2468, 0.0925], ["Ga", 0.9987, 0.4986, 0.0929], ["Ga", 0.2528, 0.7478, 0.0943], ["Ga", 0.505, 0.9915, 0.0924], ["Ga", 0.7457, 0.2536, 0.0902], ["Ga", 0.5, 0.4946, 0.0893], ["Ga", 0.7483, 0.7508, 0.0927], ["As", 0.1174, 0.3593, 0.0478], ["As", 0.3773, 0.1122, 0.0457], ["As", 0.1351, 0.8674, 0.0464], ["As", 0.361, 0.6177, 0.0451], ["As", 0.6131, 0.3638, 0.038], ["As", 0.8759, 0.1164, 0.0452], ["As", 0.6104, 0.8543, 0.0414], ["As", 0.8766, 0.6303, 0.0488], ["Ga", 0.9739, 0.2584, 0.9985], ["Ga", 0.2663, 0.9795, 0.9974], ["Ga", 0.0288, 0.7237, 0.0018], ["Ga", 0.213, 0.5045, 0.002], ["Ga", 0.5065, 0.1903, 0.9905], ["Ga", 0.7164, 0.016, 0.0107], ["Ga", 0.4462, 0.7485, 0.991], ["Ga", 0.7621, 0.4947, 0.0048], ["Lu", 0.3689, 0.6532, 0.8032], ["Lu", 0.8345, 0.924, 0.5601], ["O", 0.6457, 0.9413, 0.5664], ["Lu", 0.0714, 0.1137, 0.5652], ["O", 0.3861, 0.0272, 0.7104], ["O", 0.4602, 0.4479, 0.6624], ["Lu", 0.3867, 0.4162, 0.7255], ["Lu", 0.0557, 0.4365, 0.5837], ["O", 0.6971, 0.2608, 0.6901], ["O", 0.9933, 0.8194, 0.9562], ["O", 0.1961, 0.7282, 0.6124], ["O", 0.1508, 0.9559, 0.6699], ["O", 0.8647, 0.3965, 0.4904], ["Lu", 0.283, 0.1659, 0.7471], ["Lu", 0.8985, 0.1757, 0.8758], ["O", 0.6395, 0.1004, 0.968], ["Lu", 0.6227, 0.3608, 0.6366], ["Lu", 0.2152, 0.2542, 0.9386], ["O", 0.1235, 0.0636, 0.7588], ["O", 0.8759, 0.9911, 0.9061], ["O", 0.289, 0.4201, 0.9592], ["Lu", 0.1612, 0.3785, 0.8315], ["Lu", 0.578, 0.8031, 0.5217], ["O", 0.7595, 0.558, 0.9494], ["O", 0.0914, 0.5892, 0.9757], ["O", 0.046, 0.0534, 0.8494], ["O", 0.4233, 0.9421, 0.6041], ["O", 0.5213, 0.4516, 0.8949], ["O", 0.7129, 0.2085, 0.6025], ["O", 0.2494, 0.544, 0.7159], ["O", 0.5004, 0.5431, 0.7608], ["O", 0.0206, 0.2594, 0.9389], ["O", 0.9304, 0.0223, 0.6107], ["O", 0.5263, 0.2497, 0.8451], ["Lu", 0.3288, 0.3228, 0.623], ["O", 0.9457, 0.2883, 0.7164], ["Lu", 0.2932, 0.8235, 0.5631], ["O", 0.2718, 0.286, 0.6909], ["O", 0.4457, 0.2133, 0.9354], ["O", 0.2459, 0.2473, 0.8729], ["Lu", 0.2837, 0.5324, 0.5181], ["O", 0.478, 0.1095, 0.5197], ["Lu", 0.8, 0.6306, 0.5535], ["O", 0.9467, 0.0168, 0.5185], ["Lu", 0.5772, 0.6326, 0.701], ["O", 0.6563, 0.0075, 0.6608], ["O", 0.2214, 0.1849, 0.6009], ["Lu", 0.9917, 0.193, 0.7737], ["Lu", 0.9619, 0.6686, 0.7543], ["O", 0.1664, 0.9532, 0.5792], ["O", 0.9693, 0.2761, 0.5758], ["O", 0.6491, 0.7053, 0.5796], ["O", 0.6784, 0.7955, 0.9323], ["O", 0.5057, 0.9683, 0.8744], ["Lu", 0.8189, 0.1244, 0.6567], ["O", 0.8757, 0.0234, 0.7117], ["O", 0.6408, 0.6501, 0.4813], ["Lu", 0.1861, 0.9466, 0.8139], ["Lu", 0.677, 0.9662, 0.902], ["Lu", 0.8589, 0.6408, 0.6551], ["O", 0.1605, 0.4445, 0.6396], ["O", 0.9104, 0.5965, 0.8824], ["Lu", 0.4492, 0.9306, 0.7658], ["O", 0.7895, 0.793, 0.5102], ["O", 0.4937, 0.3166, 0.5798], ["Lu", 0.86, 0.7666, 0.9119], ["Lu", 0.54, 0.43, 0.8207], ["O", 0.9518, 0.53, 0.703], ["Lu", 0.3386, 0.518, 0.9015], ["Lu", 0.3889, 0.1179, 0.8674], ["Lu", 0.5805, 0.8382, 0.6261], ["O", 0.7557, 0.8341, 0.8527], ["O", 0.7078, 0.1421, 0.8745], ["Lu", 0.9057, 0.9194, 0.8232], ["O", 0.7078, 0.5093, 0.6749], ["Lu", 0.6808, 0.7128, 0.8047], ["O", 0.801, 0.5734, 0.7704], ["Lu", 0.1058, 0.4071, 0.7061], ["Lu", 0.6178, 0.2858, 0.9059], ["Lu", 0.5131, 0.5615, 0.5809], ["Lu", 0.5453, 0.1411, 0.7026], ["Lu", 0.7263, 0.9034, 0.721], ["O", 0.308, 0.3417, 0.4995], ["O", 0.8926, 0.7662, 0.5935], ["O", 0.3434, 0.4705, 0.828], ["O", 0.5066, 0.7118, 0.8448], ["Lu", 0.6186, 0.6189, 0.9076], ["O", 0.3454, 0.0625, 0.8026], ["O", 0.7193, 0.346, 0.79], ["O", 0.6865, 0.4662, 0.5767], ["O", 0.6805, 0.2505, 0.5065], ["Lu", 0.6685, 0.168, 0.8052], ["O", 0.44, 0.709, 0.5498], ["Lu", 0.7946, 0.321, 0.5552], ["O", 0.0466, 0.5533, 0.803], ["O", 0.2552, 0.948, 0.8798], ["Lu", 0.4915, 0.3018, 0.5134], ["O", 0.4796, 0.4948, 0.5118], ["O", 0.8772, 0.3848, 0.9898], ["O", 0.31, 0.8203, 0.7847], ["O", 0.0151, 0.8165, 0.8686], ["O", 0.2744, 0.681, 0.8673], ["O", 0.1305, 0.1427, 0.4928], ["O", 0.448, 0.6653, 0.9375], ["O", 0.3633, 0.8738, 0.9664], ["Lu", 0.0342, 0.9302, 0.7205], ["O", 0.0915, 0.4938, 0.518], ["Lu", 0.8457, 0.4646, 0.8304], ["Lu", 0.2838, 0.5987, 0.6478], ["O", 0.6153, 0.0349, 0.7576], ["Lu", 0.0872, 0.6447, 0.8608], ["O", 0.978, 0.3105, 0.8296], ["O", 0.323, 0.5048, 0.5844], ["O", 0.9769, 0.7688, 0.6866], ["O", 0.8473, 0.1017, 0.8066], ["O", 0.8243, 0.8116, 0.7692], ["O", 0.1636, 0.3082, 0.7669], ["Lu", 0.0555, 0.851, 0.6236], ["Lu", 0.5495, 0.103, 0.5861], ["Lu", 0.0742, 0.9601, 0.9122], ["O", 0.468, 0.6838, 0.6466], ["O", 0.6796, 0.5527, 0.8442], ["O", 0.1307, 0.477, 0.8915], ["O", 0.7053, 0.7576, 0.6735], ["O", 0.5728, 0.7849, 0.749], ["O", 0.2223, 0.7138, 0.5099], ["O", 0.8081, 0.3534, 0.8918], ["O", 0.3954, 0.881, 0.4909], ["Lu", 0.7986, 0.4091, 0.7256], ["O", 0.0511, 0.8357, 0.781], ["O", 0.4638, 0.2591, 0.7509], ["Lu", 0.2945, 0.0423, 0.6404], ["Lu", 0.3928, 0.8228, 0.8933], ["Lu", 0.9417, 0.4537, 0.9286], ["O", 0.9072, 0.5308, 0.5978], ["O", 0.4565, 0.1751, 0.6421], ["O", 0.1847, 0.0708, 0.9582]]}, "structure_after_r2scan": {"lattice_angstrom": [[11.336, 0.0, 0.0], [0.0, 11.336, 0.0], [0.0, 0.0, 30.638]], "sites_fractional": [["Ga", 0.0199, 0.0386, 0.4663], ["Ga", 0.225, 0.2441, 0.4636], ["Ga", 0.9992, 0.4707, 0.47], ["Ga", 0.2749, 0.7832, 0.4618], ["Ga", 0.4603, 0.0138, 0.4705], ["Ga", 0.7672, 0.2915, 0.4588], ["Ga", 0.5316, 0.5375, 0.458], ["Ga", 0.7533, 0.7437, 0.4536], ["As", 0.1195, 0.3746, 0.4147], ["As", 0.367, 0.1338, 0.4162], ["As", 0.1261, 0.8898, 0.4198], ["As", 0.3751, 0.6338, 0.416], ["As", 0.626, 0.3887, 0.4125], ["As", 0.8764, 0.1377, 0.4184], ["As", 0.6234, 0.8934, 0.4208], ["As", 0.8944, 0.6213, 0.4183], ["Ga", 0.9989, 0.2506, 0.3687], ["Ga", 0.2501, 0.0018, 0.3697], ["Ga", 0.0072, 0.7557, 0.3715], ["Ga", 0.2503, 0.5017, 0.3707], ["Ga", 0.501, 0.252, 0.3699], ["Ga", 0.753, 0.0061, 0.3718], ["Ga", 0.5069, 0.7595, 0.3712], ["Ga", 0.7603, 0.5093, 0.369], ["As", 0.125, 0.125, 0.3238], ["As", 0.375, 0.375, 0.3238], ["As", 0.125, 0.625, 0.3238], ["As", 0.375, 0.875, 0.3238], ["As", 0.625, 0.125, 0.3238], ["As", 0.875, 0.375, 0.3238], ["As", 0.625, 0.625, 0.3238], ["As", 0.875, 0.875, 0.3238], ["Ga", 0.0, 0.0, 0.2775], ["Ga", 0.25, 0.25, 0.2775], ["Ga", 0.0, 0.5, 0.2775], ["Ga", 0.25, 0.75, 0.2775], ["Ga", 0.5, 0.0, 0.2775], ["Ga", 0.75, 0.25, 0.2775], ["Ga", 0.5, 0.5, 0.2775], ["Ga", 0.75, 0.75, 0.2775], ["As", 0.125, 0.375, 0.2313], ["As", 0.375, 0.125, 0.2313], ["As", 0.125, 0.875, 0.2313], ["As", 0.375, 0.625, 0.2313], ["As", 0.625, 0.375, 0.2313], ["As", 0.875, 0.125, 0.2313], ["As", 0.625, 0.875, 0.2313], ["As", 0.875, 0.625, 0.2313], ["Ga", 0.0, 0.25, 0.185], ["Ga", 0.25, 0.0, 0.185], ["Ga", 0.0, 0.75, 0.185], ["Ga", 0.25, 0.5, 0.185], ["Ga", 0.5, 0.25, 0.185], ["Ga", 0.75, 0.0, 0.185], ["Ga", 0.5, 0.75, 0.185], ["Ga", 0.75, 0.5, 0.185], ["As", 0.125, 0.125, 0.1388], ["As", 0.375, 0.375, 0.1388], ["As", 0.125, 0.625, 0.1388], ["As", 0.375, 0.875, 0.1388], ["As", 0.625, 0.125, 0.1388], ["As", 0.875, 0.375, 0.1388], ["As", 0.625, 0.625, 0.1388], ["As", 0.875, 0.875, 0.1388], ["Ga", 0.0068, 0.9914, 0.092], ["Ga", 0.2549, 0.245, 0.0928], ["Ga", 0.9994, 0.4971, 0.0936], ["Ga", 0.2551, 0.7456, 0.0942], ["Ga", 0.5062, 0.9908, 0.0922], ["Ga", 0.7454, 0.2535, 0.0896], ["Ga", 0.5015, 0.4932, 0.0891], ["Ga", 0.7475, 0.7522, 0.0924], ["As", 0.1177, 0.3582, 0.0497], ["As", 0.3746, 0.1086, 0.0466], ["As", 0.1341, 0.8635, 0.0474], ["As", 0.3627, 0.614, 0.0456], ["As", 0.6137, 0.3643, 0.037], ["As", 0.8764, 0.1158, 0.0459], ["As", 0.6118, 0.8557, 0.0406], ["As", 0.8755, 0.627, 0.0504], ["Ga", 0.9764, 0.2573, 0.0003], ["Ga", 0.2676, 0.9708, 0.9984], ["Ga", 0.0278, 0.7162, 0.0044], ["Ga", 0.2141, 0.4994, 0.003], ["Ga", 0.502, 0.1894, 0.9918], ["Ga", 0.7197, 0.0174, 0.0084], ["Ga", 0.4522, 0.7426, 0.9914], ["Ga", 0.7662, 0.4946, 0.0035], ["Lu", 0.3733, 0.6415, 0.805], ["Lu", 0.8338, 0.9137, 0.5593], ["O", 0.6455, 0.9291, 0.5665], ["Lu", 0.0707, 0.1048, 0.5652], ["O", 0.3826, 0.0127, 0.71], ["O", 0.4609, 0.4386, 0.664], ["Lu", 0.3862, 0.4034, 0.7267], ["Lu", 0.0604, 0.4289, 0.5831], ["O", 0.6962, 0.2462, 0.6907], ["O", 0.9813, 0.8107, 0.9602], ["O", 0.193, 0.7184, 0.6135], ["O", 0.1465, 0.9455, 0.6719], ["O", 0.8633, 0.3993, 0.4917], ["Lu", 0.2804, 0.1511, 0.7474], ["Lu", 0.8956, 0.1614, 0.8777], ["O", 0.6392, 0.109, 0.969], ["Lu", 0.6214, 0.3486, 0.6377], ["Lu", 0.2202, 0.2402, 0.9404], ["O", 0.1209, 0.049, 0.7616], ["O", 0.872, 0.987, 0.9113], ["O", 0.2875, 0.4104, 0.9612], ["Lu", 0.1614, 0.3668, 0.8324], ["Lu", 0.5692, 0.7905, 0.5219], ["O", 0.7703, 0.5629, 0.9485], ["O", 0.0926, 0.5844, 0.9774], ["O", 0.0413, 0.036, 0.852], ["O", 0.4234, 0.9266, 0.6041], ["O", 0.5202, 0.4371, 0.8975], ["O", 0.7133, 0.1972, 0.6025], ["O", 0.2477, 0.5302, 0.7166], ["O", 0.5024, 0.5283, 0.7624], ["O", 0.0243, 0.2533, 0.9414], ["O", 0.9307, 0.0121, 0.6099], ["O", 0.525, 0.2344, 0.8466], ["Lu", 0.3258, 0.3116, 0.6241], ["O", 0.944, 0.2748, 0.7186], ["Lu", 0.2898, 0.8131, 0.5643], ["O", 0.2704, 0.2729, 0.6919], ["O", 0.436, 0.2011, 0.9371], ["O", 0.2443, 0.2355, 0.8743], ["Lu", 0.2877, 0.5333, 0.5186], ["O", 0.4811, 0.0998, 0.5202], ["Lu", 0.7976, 0.6212, 0.5544], ["O", 0.9506, 0.0036, 0.5179], ["Lu", 0.5729, 0.6172, 0.7009], ["O", 0.6565, 0.9939, 0.6612], ["O", 0.2195, 0.1746, 0.6016], ["Lu", 0.9891, 0.1792, 0.7758], ["Lu", 0.9613, 0.6516, 0.7551], ["O", 0.1682, 0.9456, 0.5824], ["O", 0.9722, 0.2689, 0.575], ["O", 0.6407, 0.693, 0.579], ["O", 0.6696, 0.7845, 0.9356], ["O", 0.5034, 0.9572, 0.8766], ["Lu", 0.8183, 0.1097, 0.6571], ["O", 0.8747, 0.007, 0.7117], ["O", 0.6346, 0.6477, 0.4793], ["Lu", 0.1854, 0.9342, 0.8165], ["Lu", 0.6782, 0.9478, 0.9011], ["Lu", 0.8578, 0.6256, 0.6558], ["O", 0.1587, 0.4317, 0.641], ["O", 0.9137, 0.5791, 0.881], ["Lu", 0.4454, 0.916, 0.765], ["O", 0.79, 0.7802, 0.5109], ["O", 0.4915, 0.3122, 0.5812], ["Lu", 0.8545, 0.7398, 0.9167], ["Lu", 0.5384, 0.4134, 0.8224], ["O", 0.9496, 0.5152, 0.7037], ["Lu", 0.336, 0.5064, 0.9029], ["Lu", 0.3876, 0.1061, 0.8679], ["Lu", 0.5819, 0.8257, 0.6266], ["O", 0.7561, 0.8144, 0.8557], ["O", 0.706, 0.1272, 0.8748], ["Lu", 0.9047, 0.9011, 0.8255], ["O", 0.707, 0.4959, 0.6764], ["Lu", 0.6809, 0.6955, 0.8053], ["O", 0.8023, 0.5572, 0.7726], ["Lu", 0.1051, 0.3932, 0.7073], ["Lu", 0.619, 0.2684, 0.9081], ["Lu", 0.5098, 0.547, 0.5817], ["Lu", 0.5433, 0.1271, 0.7027], ["Lu", 0.7253, 0.8884, 0.722], ["O", 0.3085, 0.3403, 0.4991], ["O", 0.886, 0.7565, 0.5954], ["O", 0.3441, 0.4581, 0.8295], ["O", 0.5098, 0.6992, 0.8475], ["Lu", 0.6121, 0.6072, 0.9073], ["O", 0.345, 0.0478, 0.8032], ["O", 0.7186, 0.3297, 0.7913], ["O", 0.6867, 0.4575, 0.5798], ["O", 0.6808, 0.2501, 0.5069], ["Lu", 0.6662, 0.1525, 0.8055], ["O", 0.429, 0.689, 0.547], ["Lu", 0.7964, 0.3159, 0.5566], ["O", 0.0501, 0.5369, 0.8021], ["O", 0.2524, 0.9371, 0.8824], ["Lu", 0.4901, 0.2933, 0.5148], ["O", 0.4845, 0.4848, 0.5119], ["O", 0.8824, 0.3858, 0.9912], ["O", 0.309, 0.8065, 0.7868], ["O", 0.0091, 0.8015, 0.8737], ["O", 0.2753, 0.67, 0.8682], ["O", 0.1297, 0.1392, 0.493], ["O", 0.4437, 0.6534, 0.9393], ["O", 0.3661, 0.8664, 0.9682], ["Lu", 0.0329, 0.9148, 0.7232], ["O", 0.0952, 0.4907, 0.5177], ["Lu", 0.8445, 0.4485, 0.832], ["Lu", 0.28, 0.5877, 0.6489], ["O", 0.6127, 0.0186, 0.7577], ["Lu", 0.0878, 0.6358, 0.8587], ["O", 0.9772, 0.2968, 0.8317], ["O", 0.3173, 0.4933, 0.5852], ["O", 0.9761, 0.7546, 0.6878], ["O", 0.845, 0.0842, 0.8077], ["O", 0.8231, 0.7971, 0.7705], ["O", 0.1625, 0.2932, 0.7682], ["Lu", 0.0513, 0.842, 0.6252], ["Lu", 0.5509, 0.0898, 0.5865], ["Lu", 0.0661, 0.9471, 0.9156], ["O", 0.4642, 0.6736, 0.647], ["O", 0.6774, 0.5363, 0.8455], ["O", 0.1329, 0.4702, 0.8919], ["O", 0.7029, 0.7424, 0.6747], ["O", 0.5698, 0.7682, 0.7505], ["O", 0.2135, 0.7128, 0.5096], ["O", 0.8065, 0.3393, 0.8949], ["O", 0.3961, 0.874, 0.4913], ["Lu", 0.7969, 0.3941, 0.7269], ["O", 0.051, 0.8164, 0.7848], ["O", 0.4621, 0.2438, 0.7514], ["Lu", 0.2912, 0.0286, 0.64], ["Lu", 0.3899, 0.8133, 0.8952], ["Lu", 0.9502, 0.4421, 0.9285], ["O", 0.9089, 0.5195, 0.5974], ["O", 0.4553, 0.1621, 0.6422], ["O", 0.1809, 0.0594, 0.9605]]}, "definitions": "The barrier for holes is the channel's valence edge less the insulator's, and that for electrons is the insulator's conduction edge less the channel's. By our own rule, the glass's valence edge passes over one filled level for every 20 anions, which in oxides usually puts it 0.2 to 0.7 eV under the highest, and with nitrogen can put it further. Its conduction edge passes over up to as many empty levels that are spread over fewer than ten atoms.", "run_times": ["r²SCAN and HSE06 on the channel's crystal in our DFT code (8 atoms): 46 s on 16 vCPUs (Intel Xeon).", "melt, quench and vibrations of the glass with PET-MAD, 6 runs (100 atoms): 776 to 1,995 s each on 4 vCPUs (AMD EPYC, Intel Xeon).", "r²SCAN relaxation of the glass in our DFT code, 6 runs (100 atoms): 135 to 831 s each on 16 vCPUs (AMD EPYC).", "levels of the glass in our DFT code, once with HSE06 and twice with dielectric-dependent PBE0, 6 runs (100 atoms): 531 to 915 s each on 16 vCPUs (AMD EPYC, Intel Xeon).", "melt and quench of the insulator on the channel with PET-MAD, 10 runs (225 atoms): 947 to 2,657 s each on 16 vCPUs (AMD EPYC).", "r²SCAN relaxation of the stack in our DFT code, 10 runs (225 atoms): 284 to 628 s each on 16 vCPUs (AMD EPYC, Intel Xeon)."]}